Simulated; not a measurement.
{"material": "amorphous Nb₀.₉Hf₀.₁O₂.₄₅ on Ge₇Sn", "family": "amorphous insulators on silicon, germanium and other cubic channels", "design": {"channel": "Ge7Sn", "host": "Nb", "guest": "Hf", "share": 0.1, "nitrogen": 0}, "what": "one periodic stack of amorphous Nb₀.₉Hf₀.₁O₂.₄₅ and Ge₇Sn(001), with two interfaces", "formula": "Hf4Nb34Sn12Ge76O109", "method": "A stack is periodic, with two abrupt interfaces on Ge₇Sn(001), and has no native oxide, interlayer, hydrogen or fixed charge. The insulator has just enough extra anions to take the electrons of the faces' cut bonds. The channel is an unstrained, ordered cell of eight atoms, and not a random alloy. The insulator was melted and quenched between the faces by the learned potential PET-MAD, with every mass set to 25 u, under restraints that keep the channel whole, its back bonds free of anions, the anions apart and the film unpolarised. Then r²SCAN relaxed it for up to about eight steps at one k-point, with the channel's inner planes held, and lined up the two sides by the potentials at their atoms. The insulator's edges are medians over 6 cells of the glass alone, which PET-MAD quenched and r²SCAN relaxed. They are from PBE0 with 1/ε∞ of exact exchange, in one snapshot of PET-MAD's zero-point and 300 K vibrations. The channel's edges are HSE06's at r²SCAN's lattice, with the valence edge raised as spin–orbit coupling raises r²SCAN's. The code is our DFT code, but for the channel's lattice and spin–orbit shift and the glass's ε∞, which are VASP's.", "check_against_measurements": {"summary": "This method failed its check, against internal photoemission from one group on 12 channels and photoemission from seven groups on silicon. Between channels, a change in the insulator's conduction edge over the channel's valence edge was 0.68 eV off (root mean square), where 0.5 was allowed and predicting no change gives 0.70. A change of insulator was 0.69 eV off for electrons, against 0.64, and 0.87 for holes, against 0.92. Without silica, both were about twice as far off as predicting no change. Against internal photoemission, the conduction edges of insulators other than silica lay 0.5 eV too low on silicon, on average, and 0.5 eV too high on germanium. Barriers for holes were 0.7 eV too high on average, and Al₂O₃'s and HfO₂'s on silicon 0.9 to 2.3 eV too high. Nine of the alloy channels weren't compared, SiGe among them. The channel's gap, which the barrier for electrons subtracts, is unchecked, as are the density, the permittivity and the bonds.", "properties": {}}, "caveats": ["The potential feels no long-range field, and it sets where the ions near the interface end up, and so the interface's dipole. Melting eight pairs again in r²SCAN moved their mean barriers by up to 0.7 eV, and the standard errors leave that out.", "A stack has a gap if r²SCAN gives it over 0.3 eV at its one k-point. The others are averaged in, and the mean is unsound if they are the majority.", "By our own rule, a cell is partly crystallised if its cations' strongest Bragg peak is over half a perfect crystal's. Glassy ones have 0.15 to 0.4 of it, and some lie between.", "The hybrid's gaps of these glasses can miss those of real films by about 2 eV either way. Silica's is 9.9 eV against a measured 8.9 (Afanas'ev and Stesmans, 2000)."], "caution": "Some of these results are doubtful; see the notes after them.", "this_stack": {"electron_barrier_ev": 1.875, "hole_barrier_ev": 3.459, "r2scan_gap_at_one_k_point_ev": 0.125}, "mean_of_all_stacks": {"electron_barrier_ev": 1.441, "hole_barrier_ev": 3.893, "percent_with_a_gap": 50.0}, "partly_crystallised": false, "strongest_bragg_peak_of_the_cations": 0.276, "mean_atom_of_the_channel_faces": {"bonds_to_insulator_anions": 2.0, "bonds_to_insulator_cations": 0.0, "bonds_along_the_face": 0.0, "share_with_under_four_bonds": 0.062}, "largest_force_left_ev_angstrom": 0.127, "quench_ps": 13.8, "structure_from_learned_potential": {"lattice_angstrom": [[11.592, 0.0, 0.0], [0.0, 11.592, 0.0], [0.0, 0.0, 39.757]], "sites_fractional": [["Ge", 0.9633, 0.9571, 0.3732], ["Ge", 0.2698, 0.2886, 0.3674], ["Ge", 0.0367, 0.5164, 0.3691], ["Ge", 0.2148, 0.743, 0.3688], ["Ge", 0.517, 0.0025, 0.3701], ["Ge", 0.7076, 0.2225, 0.3695], ["Ge", 0.4919, 0.4697, 0.3663], ["Ge", 0.7434, 0.7743, 0.3584], ["Ge", 0.1366, 0.3894, 0.3277], ["Sn", 0.364, 0.1153, 0.3342], ["Ge", 0.1054, 0.8661, 0.3302], ["Sn", 0.379, 0.6357, 0.3341], ["Ge", 0.6155, 0.3586, 0.3281], ["Sn", 0.881, 0.13, 0.3354], ["Ge", 0.6199, 0.8934, 0.3242], ["Sn", 0.8682, 0.6089, 0.3329], ["Ge", 0.0076, 0.2582, 0.2943], ["Ge", 0.2361, 0.9903, 0.2942], ["Ge", 0.9913, 0.7428, 0.2924], ["Ge", 0.2577, 0.5083, 0.2916], ["Ge", 0.491, 0.2411, 0.2921], ["Ge", 0.7561, 0.0084, 0.2917], ["Ge", 0.5031, 0.7566, 0.2921], ["Ge", 0.7404, 0.4868, 0.2929], ["Ge", 0.125, 0.125, 0.2563], ["Ge", 0.375, 0.375, 0.2563], ["Ge", 0.125, 0.625, 0.2563], ["Ge", 0.375, 0.875, 0.2563], ["Ge", 0.625, 0.125, 0.2563], ["Ge", 0.875, 0.375, 0.2563], ["Ge", 0.625, 0.625, 0.2563], ["Ge", 0.875, 0.875, 0.2563], ["Ge", 0.0041, 0.9959, 0.2211], ["Ge", 0.2459, 0.2541, 0.2211], ["Ge", 0.0041, 0.4959, 0.2211], ["Ge", 0.2459, 0.7541, 0.2211], ["Ge", 0.5041, 0.9959, 0.2211], ["Ge", 0.7459, 0.2541, 0.2211], ["Ge", 0.5041, 0.4959, 0.2211], ["Ge", 0.7459, 0.7541, 0.2211], ["Ge", 0.125, 0.375, 0.1834], ["Sn", 0.375, 0.125, 0.1834], ["Ge", 0.125, 0.875, 0.1834], ["Sn", 0.375, 0.625, 0.1834], ["Ge", 0.625, 0.375, 0.1834], ["Sn", 0.875, 0.125, 0.1834], ["Ge", 0.625, 0.875, 0.1834], ["Sn", 0.875, 0.625, 0.1834], ["Ge", 0.0041, 0.2541, 0.1458], ["Ge", 0.2459, 0.9959, 0.1458], ["Ge", 0.0041, 0.7541, 0.1458], ["Ge", 0.2459, 0.4959, 0.1458], ["Ge", 0.5041, 0.2541, 0.1458], ["Ge", 0.7459, 0.9959, 0.1458], ["Ge", 0.5041, 0.7541, 0.1458], ["Ge", 0.7459, 0.4959, 0.1458], ["Ge", 0.125, 0.125, 0.1105], ["Ge", 0.375, 0.375, 0.1105], ["Ge", 0.125, 0.625, 0.1105], ["Ge", 0.375, 0.875, 0.1105], ["Ge", 0.625, 0.125, 0.1105], ["Ge", 0.875, 0.375, 0.1105], ["Ge", 0.625, 0.625, 0.1105], ["Ge", 0.875, 0.875, 0.1105], ["Ge", 0.0104, 0.9941, 0.0728], ["Ge", 0.2464, 0.2518, 0.0732], ["Ge", 0.9824, 0.5166, 0.075], ["Ge", 0.2543, 0.7509, 0.0753], ["Ge", 0.4896, 0.0129, 0.0748], ["Ge", 0.7608, 0.2402, 0.0762], ["Ge", 0.5131, 0.4922, 0.0779], ["Ge", 0.7363, 0.7619, 0.0757], ["Ge", 0.1026, 0.3768, 0.0446], ["Sn", 0.3648, 0.1264, 0.0277], ["Ge", 0.1609, 0.8922, 0.0378], ["Sn", 0.3829, 0.6086, 0.0388], ["Ge", 0.6477, 0.3785, 0.0453], ["Sn", 0.8746, 0.1132, 0.0318], ["Ge", 0.5853, 0.8624, 0.0426], ["Sn", 0.8666, 0.6691, 0.0292], ["Ge", 0.9768, 0.2894, 0.0006], ["Ge", 0.2792, 0.963, 0.9777], ["Ge", 0.0634, 0.7431, 0.0028], ["Ge", 0.2129, 0.5012, 0.0083], ["Ge", 0.509, 0.3026, 0.0058], ["Ge", 0.7368, 0.9482, 0.0072], ["Ge", 0.4748, 0.7341, 0.9908], ["Ge", 0.7583, 0.4905, 0.0025], ["O", 0.6552, 0.8076, 0.649], ["O", 0.6463, 0.0288, 0.8761], ["O", 0.1728, 0.5001, 0.4511], ["O", 0.8858, 0.5205, 0.7234], ["O", 0.4594, 0.6343, 0.9538], ["Hf", 0.8213, 0.6008, 0.49], ["O", 0.4167, 0.6745, 0.4177], ["Nb", 0.7808, 0.6292, 0.7365], ["O", 0.975, 0.6616, 0.479], ["O", 0.5566, 0.482, 0.5667], ["Nb", 0.5886, 0.5015, 0.7845], ["O", 0.5748, 0.5053, 0.4032], ["Nb", 0.685, 0.1986, 0.8653], ["O", 0.8453, 0.862, 0.3792], ["O", 0.6176, 0.5295, 0.9097], ["O", 0.3839, 0.3771, 0.3828], ["O", 0.9698, 0.0194, 0.9633], ["Nb", 0.7566, 0.7899, 0.6128], ["O", 0.8003, 0.7124, 0.9363], ["O", 0.0779, 0.0157, 0.8603], ["O", 0.1391, 0.5409, 0.8606], ["O", 0.5307, 0.4829, 0.8318], ["O", 0.8429, 0.8392, 0.9985], ["O", 0.7559, 0.1792, 0.755], ["Nb", 0.9642, 0.3905, 0.9277], ["O", 0.1763, 0.6005, 0.5184], ["Hf", 0.8071, 0.3652, 0.7436], ["Nb", 0.1465, 0.6074, 0.8985], ["Nb", 0.6349, 0.8597, 0.8592], ["Nb", 0.6531, 0.6882, 0.9313], ["O", 0.9076, 0.0723, 0.7984], ["O", 0.0657, 0.1829, 0.7711], ["O", 0.8828, 0.3148, 0.792], ["O", 0.5181, 0.8013, 0.4611], ["O", 0.032, 0.7892, 0.961], ["O", 0.4417, 0.4618, 0.7683], ["O", 0.7444, 0.2979, 0.407], ["Nb", 0.8076, 0.3193, 0.5365], ["Nb", 0.9435, 0.3435, 0.833], ["O", 0.1232, 0.7663, 0.888], ["O", 0.9179, 0.2575, 0.7202], ["O", 0.6139, 0.2823, 0.9723], ["O", 0.6123, 0.6027, 0.7471], ["O", 0.7496, 0.9195, 0.5805], ["O", 0.9712, 0.2918, 0.4558], ["O", 0.1511, 0.6266, 0.9904], ["O", 0.2462, 0.4335, 0.9691], ["O", 0.4574, 0.4127, 0.7031], ["O", 0.1219, 0.6326, 0.3856], ["O", 0.6496, 0.7362, 0.3922], ["Nb", 0.621, 0.0218, 0.9279], ["Nb", 0.1425, 0.6389, 0.4783], ["O", 0.5998, 0.4598, 0.6396], ["Hf", 0.8611, 0.8941, 0.7868], ["Nb", 0.811, 0.317, 0.45], ["Nb", 0.1162, 0.3572, 0.4388], ["O", 0.1679, 0.1322, 0.5385], ["O", 0.5004, 0.8573, 0.8424], ["O", 0.8788, 0.9736, 0.7426], ["O", 0.1974, 0.2714, 0.4068], ["Hf", 0.0051, 0.8563, 0.865], ["O", 0.0066, 0.8905, 0.813], ["Nb", 0.6472, 0.5285, 0.8606], ["Nb", 0.6648, 0.4872, 0.5956], ["O", 0.4521, 0.2416, 0.7848], ["Nb", 0.6011, 0.1738, 0.7735], ["O", 0.6158, 0.7597, 0.9747], ["O", 0.6907, 0.4035, 0.7077], ["O", 0.726, 0.64, 0.5941], ["O", 0.6442, 0.3539, 0.7731], ["O", 0.8654, 0.7163, 0.7762], ["Nb", 0.3842, 0.4881, 0.9483], ["O", 0.8227, 0.4778, 0.5246], ["O", 0.6179, 0.9467, 0.5145], ["O", 0.4673, 0.3738, 0.9278], ["O", 0.269, 0.255, 0.7357], ["O", 0.034, 0.0586, 0.4809], ["O", 0.9794, 0.9787, 0.4175], ["O", 0.5628, 0.946, 0.6921], ["Nb", 0.4823, 0.9599, 0.7314], ["O", 0.2478, 0.7529, 0.4652], ["Nb", 0.5837, 0.4983, 0.6854], ["Nb", 0.0639, 0.0742, 0.8168], ["O", 0.8846, 0.4099, 0.9886], ["O", 0.1757, 0.2822, 0.4791], ["Nb", 0.9088, 0.8901, 0.9506], ["O", 0.8045, 0.3737, 0.9244], ["Nb", 0.1971, 0.1078, 0.7465], ["O", 0.8154, 0.1269, 0.4502], ["O", 0.7304, 0.7922, 0.7258], ["O", 0.2947, 0.5592, 0.9131], ["Nb", 0.8993, 0.0038, 0.4586], ["Nb", 0.5678, 0.6529, 0.4237], ["Nb", 0.4178, 0.3169, 0.7423], ["O", 0.7431, 0.7357, 0.5152], ["O", 0.5735, 0.0129, 0.7684], ["O", 0.6784, 0.5078, 0.9648], ["O", 0.4508, 0.4392, 0.9938], ["O", 0.197, 0.0341, 0.7914], ["O", 0.7383, 0.2938, 0.4922], ["O", 0.7407, 0.8884, 0.8231], ["O", 0.834, 0.2303, 0.8571], ["O", 0.8997, 0.8989, 0.9023], ["O", 0.3258, 0.9791, 0.4581], ["Nb", 0.8567, 0.6073, 0.8163], ["Nb", 0.6065, 0.7711, 0.6951], ["O", 0.6172, 0.1103, 0.385], ["O", 0.6141, 0.8567, 0.9132], ["O", 0.9781, 0.4999, 0.8171], ["O", 0.8162, 0.4737, 0.4538], ["O", 0.4695, 0.919, 0.4029], ["O", 0.9993, 0.3547, 0.8856], ["O", 0.4881, 0.0422, 0.9465], ["Nb", 0.6603, 0.8228, 0.4838], ["O", 0.5246, 0.1995, 0.7284], ["O", 0.955, 0.2637, 0.5319], ["O", 0.3271, 0.0155, 0.7309], ["O", 0.6757, 0.651, 0.462], ["O", 0.4861, 0.8052, 0.734], ["O", 0.8926, 0.7856, 0.6287], ["O", 0.0275, 0.54, 0.9274], ["O", 0.3766, 0.845, 0.9812], ["O", 0.7128, 0.6227, 0.69], ["O", 0.6288, 0.3486, 0.8778], ["O", 0.0338, 0.2843, 0.9586], ["Nb", 0.6413, 0.3646, 0.9319], ["O", 0.732, 0.165, 0.5489], ["O", 0.078, 0.0661, 0.72], ["O", 0.7343, 0.9819, 0.9615], ["O", 0.2426, 0.841, 0.4008], ["O", 0.6524, 0.6954, 0.8775], ["O", 0.5047, 0.648, 0.6835], ["Nb", 0.7393, 0.008, 0.541], ["Nb", 0.9283, 0.1284, 0.7478], ["O", 0.7787, 0.5125, 0.7757], ["O", 0.7758, 0.8831, 0.4566], ["O", 0.6289, 0.1734, 0.8224], ["O", 0.6644, 0.1861, 0.9169], ["O", 0.7695, 0.3679, 0.5815], ["O", 0.8557, 0.9857, 0.512], ["O", 0.062, 0.2355, 0.8322], ["Nb", 0.3555, 0.853, 0.4377], ["O", 0.681, 0.6245, 0.8185], ["Nb", 0.0843, 0.1861, 0.5073], ["O", 0.0139, 0.4264, 0.404], ["O", 0.7985, 0.4771, 0.85], ["O", 0.907, 0.7166, 0.8464]]}, "structure_after_r2scan": {"lattice_angstrom": [[11.592, 0.0, 0.0], [0.0, 11.592, 0.0], [0.0, 0.0, 39.757]], "sites_fractional": [["Ge", 0.972, 0.9548, 0.3709], ["Ge", 0.2715, 0.2856, 0.3651], ["Ge", 0.0431, 0.5172, 0.368], ["Ge", 0.2206, 0.7424, 0.3675], ["Ge", 0.5246, 0.0014, 0.3678], ["Ge", 0.7112, 0.2214, 0.3669], ["Ge", 0.4933, 0.4653, 0.366], ["Ge", 0.7515, 0.7729, 0.3569], ["Ge", 0.1394, 0.3892, 0.3267], ["Sn", 0.3669, 0.1125, 0.3334], ["Ge", 0.1108, 0.8636, 0.3289], ["Sn", 0.3839, 0.6333, 0.3345], ["Ge", 0.6171, 0.3578, 0.3273], ["Sn", 0.8851, 0.1281, 0.3347], ["Ge", 0.6253, 0.8897, 0.3233], ["Sn", 0.8725, 0.6063, 0.3321], ["Ge", 0.0089, 0.2589, 0.2937], ["Ge", 0.2369, 0.9901, 0.2933], ["Ge", 0.9933, 0.7433, 0.2919], ["Ge", 0.2599, 0.5093, 0.2914], ["Ge", 0.4918, 0.2414, 0.2918], ["Ge", 0.7577, 0.0079, 0.2913], ["Ge", 0.5043, 0.7561, 0.2917], ["Ge", 0.7408, 0.4864, 0.2924], ["Ge", 0.125, 0.125, 0.2563], ["Ge", 0.375, 0.375, 0.2563], ["Ge", 0.125, 0.625, 0.2563], ["Ge", 0.375, 0.875, 0.2563], ["Ge", 0.625, 0.125, 0.2563], ["Ge", 0.875, 0.375, 0.2563], ["Ge", 0.625, 0.625, 0.2563], ["Ge", 0.875, 0.875, 0.2563], ["Ge", 0.0041, 0.9959, 0.2211], ["Ge", 0.2459, 0.2541, 0.2211], ["Ge", 0.0041, 0.4959, 0.2211], ["Ge", 0.2459, 0.7541, 0.2211], ["Ge", 0.5041, 0.9959, 0.2211], ["Ge", 0.7459, 0.2541, 0.2211], ["Ge", 0.5041, 0.4959, 0.2211], ["Ge", 0.7459, 0.7541, 0.2211], ["Ge", 0.125, 0.375, 0.1834], ["Sn", 0.375, 0.125, 0.1834], ["Ge", 0.125, 0.875, 0.1834], ["Sn", 0.375, 0.625, 0.1834], ["Ge", 0.625, 0.375, 0.1834], ["Sn", 0.875, 0.125, 0.1834], ["Ge", 0.625, 0.875, 0.1834], ["Sn", 0.875, 0.625, 0.1834], ["Ge", 0.0041, 0.2541, 0.1458], ["Ge", 0.2459, 0.9959, 0.1458], ["Ge", 0.0041, 0.7541, 0.1458], ["Ge", 0.2459, 0.4959, 0.1458], ["Ge", 0.5041, 0.2541, 0.1458], ["Ge", 0.7459, 0.9959, 0.1458], ["Ge", 0.5041, 0.7541, 0.1458], ["Ge", 0.7459, 0.4959, 0.1458], ["Ge", 0.125, 0.125, 0.1105], ["Ge", 0.375, 0.375, 0.1105], ["Ge", 0.125, 0.625, 0.1105], ["Ge", 0.375, 0.875, 0.1105], ["Ge", 0.625, 0.125, 0.1105], ["Ge", 0.875, 0.375, 0.1105], ["Ge", 0.625, 0.625, 0.1105], ["Ge", 0.875, 0.875, 0.1105], ["Ge", 0.01, 0.9923, 0.0723], ["Ge", 0.2486, 0.2472, 0.0733], ["Ge", 0.9857, 0.5101, 0.0749], ["Ge", 0.2536, 0.7511, 0.0751], ["Ge", 0.4938, 0.0079, 0.0751], ["Ge", 0.7612, 0.2389, 0.0764], ["Ge", 0.5136, 0.4912, 0.0777], ["Ge", 0.7389, 0.7596, 0.0754], ["Ge", 0.1026, 0.3693, 0.0434], ["Sn", 0.3655, 0.1165, 0.0279], ["Ge", 0.1571, 0.8878, 0.0366], ["Sn", 0.3791, 0.6059, 0.0387], ["Ge", 0.646, 0.3741, 0.0449], ["Sn", 0.8692, 0.107, 0.0307], ["Ge", 0.5827, 0.8534, 0.0417], ["Sn", 0.8637, 0.6593, 0.0281], ["Ge", 0.975, 0.2807, 1.0], ["Ge", 0.2775, 0.9547, 0.9798], ["Ge", 0.0573, 0.7365, 0.0026], ["Ge", 0.2107, 0.4976, 0.0082], ["Ge", 0.5099, 0.2896, 0.0066], ["Ge", 0.732, 0.9406, 0.0064], ["Ge", 0.469, 0.721, 0.9894], ["Ge", 0.7568, 0.4801, 0.001], ["O", 0.68, 0.801, 0.6507], ["O", 0.6399, 0.0073, 0.8749], ["O", 0.1888, 0.4958, 0.4465], ["O", 0.8859, 0.5011, 0.7253], ["O", 0.4546, 0.6191, 0.9529], ["Hf", 0.8337, 0.5964, 0.4862], ["O", 0.4235, 0.6801, 0.4106], ["Nb", 0.7785, 0.6063, 0.7378], ["O", 0.99, 0.6506, 0.4751], ["O", 0.5509, 0.4992, 0.5674], ["Nb", 0.5793, 0.4802, 0.783], ["O", 0.5735, 0.501, 0.4032], ["Nb", 0.6745, 0.1784, 0.8654], ["O", 0.8519, 0.8633, 0.3768], ["O", 0.6089, 0.5107, 0.9084], ["O", 0.3825, 0.3748, 0.3816], ["O", 0.9584, 0.0098, 0.9603], ["Nb", 0.7709, 0.7873, 0.612], ["O", 0.7913, 0.6906, 0.935], ["O", 0.0803, 0.9823, 0.8556], ["O", 0.1378, 0.5099, 0.8598], ["O", 0.5219, 0.4624, 0.8297], ["O", 0.8358, 0.8307, 0.9964], ["O", 0.745, 0.1584, 0.7524], ["Nb", 0.9569, 0.3666, 0.9257], ["O", 0.193, 0.5898, 0.5141], ["Hf", 0.7995, 0.3419, 0.7428], ["Nb", 0.1425, 0.5829, 0.8969], ["Nb", 0.6308, 0.838, 0.8575], ["Nb", 0.6443, 0.6698, 0.9306], ["O", 0.8974, 0.0437, 0.7947], ["O", 0.0618, 0.1544, 0.769], ["O", 0.8779, 0.2847, 0.7897], ["O", 0.5259, 0.7914, 0.4576], ["O", 0.0251, 0.7808, 0.9603], ["O", 0.437, 0.4378, 0.7655], ["O", 0.7495, 0.297, 0.4041], ["Nb", 0.8088, 0.3152, 0.5332], ["Nb", 0.9396, 0.3078, 0.8318], ["O", 0.1148, 0.7402, 0.885], ["O", 0.9119, 0.2383, 0.7188], ["O", 0.6119, 0.2651, 0.9721], ["O", 0.607, 0.5835, 0.7461], ["O", 0.7567, 0.9128, 0.5784], ["O", 0.978, 0.2939, 0.4539], ["O", 0.1438, 0.6196, 0.9898], ["O", 0.2389, 0.4265, 0.969], ["O", 0.458, 0.3992, 0.7007], ["O", 0.1244, 0.6352, 0.3845], ["O", 0.6613, 0.7301, 0.391], ["Nb", 0.6091, 0.0005, 0.9267], ["Nb", 0.1579, 0.6321, 0.4744], ["O", 0.6042, 0.4585, 0.6392], ["Hf", 0.8433, 0.8685, 0.7814], ["Nb", 0.8177, 0.3147, 0.4467], ["Nb", 0.1245, 0.3544, 0.4362], ["O", 0.1774, 0.1361, 0.536], ["O", 0.4968, 0.8352, 0.8407], ["O", 0.8748, 0.9549, 0.738], ["O", 0.1981, 0.2615, 0.4042], ["Hf", 0.9955, 0.8298, 0.8631], ["O", 0.9891, 0.8633, 0.81], ["Nb", 0.6382, 0.508, 0.8595], ["Nb", 0.6637, 0.4889, 0.5946], ["O", 0.4429, 0.2218, 0.7813], ["Nb", 0.5928, 0.1565, 0.7746], ["O", 0.6108, 0.7451, 0.9738], ["O", 0.6906, 0.3958, 0.7065], ["O", 0.7364, 0.6358, 0.5946], ["O", 0.6335, 0.3306, 0.7697], ["O", 0.8642, 0.688, 0.7765], ["Nb", 0.3798, 0.4715, 0.9483], ["O", 0.8302, 0.4726, 0.5203], ["O", 0.6267, 0.9363, 0.512], ["O", 0.4622, 0.3556, 0.9272], ["O", 0.2646, 0.2332, 0.7321], ["O", 0.0404, 0.0605, 0.479], ["O", 0.9916, 0.9739, 0.4153], ["O", 0.5781, 0.9408, 0.6903], ["Nb", 0.4827, 0.9596, 0.7267], ["O", 0.2623, 0.7475, 0.4623], ["Nb", 0.5827, 0.4923, 0.6851], ["Nb", 0.0572, 0.0324, 0.812], ["O", 0.8796, 0.3962, 0.9865], ["O", 0.1805, 0.2851, 0.4777], ["Nb", 0.901, 0.8779, 0.9492], ["O", 0.7965, 0.3501, 0.9224], ["Nb", 0.1895, 0.083, 0.7418], ["O", 0.8281, 0.1248, 0.4463], ["O", 0.7304, 0.7787, 0.7314], ["O", 0.2907, 0.5414, 0.9124], ["Nb", 0.9096, 0.0013, 0.4559], ["Nb", 0.5708, 0.653, 0.4216], ["Nb", 0.4132, 0.2936, 0.7374], ["O", 0.7635, 0.7348, 0.5115], ["O", 0.5645, 0.9968, 0.7669], ["O", 0.6724, 0.4896, 0.9636], ["O", 0.4465, 0.4212, 0.9924], ["O", 0.186, 0.9934, 0.7846], ["O", 0.7436, 0.2899, 0.4886], ["O", 0.7327, 0.8643, 0.82], ["O", 0.8235, 0.2054, 0.8554], ["O", 0.8927, 0.8776, 0.9], ["O", 0.3336, 0.9778, 0.4558], ["Nb", 0.8519, 0.5772, 0.8165], ["Nb", 0.6175, 0.7662, 0.6958], ["O", 0.6193, 0.1123, 0.3828], ["O", 0.6054, 0.836, 0.9116], ["O", 0.9705, 0.4676, 0.8166], ["O", 0.8204, 0.4714, 0.4499], ["O", 0.4786, 0.9199, 0.4012], ["O", 0.9924, 0.3263, 0.8836], ["O", 0.4759, 0.0217, 0.9448], ["Nb", 0.672, 0.8157, 0.4806], ["O", 0.5116, 0.1705, 0.7248], ["O", 0.9587, 0.2628, 0.53], ["O", 0.3228, 0.9991, 0.7248], ["O", 0.6843, 0.6491, 0.46], ["O", 0.4899, 0.8033, 0.7303], ["O", 0.9111, 0.7863, 0.6242], ["O", 0.0208, 0.5155, 0.9247], ["O", 0.3719, 0.8335, 0.9803], ["O", 0.7183, 0.6163, 0.6912], ["O", 0.6207, 0.3292, 0.8758], ["O", 0.0293, 0.2676, 0.9577], ["Nb", 0.6336, 0.347, 0.9318], ["O", 0.7387, 0.1571, 0.5448], ["O", 0.0713, 0.0484, 0.7152], ["O", 0.7232, 0.9705, 0.9604], ["O", 0.2474, 0.8446, 0.3987], ["O", 0.6462, 0.6746, 0.876], ["O", 0.5135, 0.6455, 0.6824], ["Nb", 0.7472, 0.9995, 0.5384], ["Nb", 0.9193, 0.108, 0.746], ["O", 0.7682, 0.4855, 0.7756], ["O", 0.7822, 0.883, 0.4532], ["O", 0.6161, 0.1518, 0.8218], ["O", 0.6502, 0.167, 0.9155], ["O", 0.7581, 0.3671, 0.5765], ["O", 0.864, 0.9787, 0.5092], ["O", 0.0505, 0.1968, 0.8297], ["Nb", 0.3644, 0.8531, 0.4349], ["O", 0.6755, 0.6021, 0.8175], ["Nb", 0.0896, 0.1884, 0.5056], ["O", 0.0192, 0.4263, 0.4028], ["O", 0.7888, 0.4543, 0.8499], ["O", 0.9023, 0.686, 0.8464]]}, "definitions": "The barrier for holes is the channel's valence edge less the insulator's, and that for electrons is the insulator's conduction edge less the channel's. By our own rule, the glass's valence edge passes over one filled level for every 20 anions, which in oxides usually puts it 0.2 to 0.7 eV under the highest, and with nitrogen can put it further. Its conduction edge passes over up to as many empty levels that are spread over fewer than ten atoms.", "notes_on_the_results": {"caveats": ["The channel has next to no gap in this calculation, and any that the real one has would lower the barrier for electrons."]}, "run_times": ["r²SCAN and HSE06 on the channel's crystal in our DFT code (8 atoms): 55 s on 16 vCPUs (Intel Xeon).", "melt, quench and vibrations of the glass with PET-MAD, 6 runs (100 atoms): 1,700 to 2,120 s each on 4 vCPUs (AMD EPYC).", "r²SCAN relaxation of the glass in our DFT code, 6 runs (100 atoms): 446 to 1,122 s each on 16 vCPUs (AMD EPYC, Intel Xeon).", "levels of the glass in our DFT code, once with HSE06 and twice with dielectric-dependent PBE0, 6 runs (100 atoms): 338 to 763 s each on 16 vCPUs (AMD EPYC, Intel Xeon).", "melt and quench of the insulator on the channel with PET-MAD, 10 runs (235 atoms): 581 to 1,154 s each on 16 vCPUs (AMD EPYC, Intel Xeon).", "r²SCAN relaxation of the stack in our DFT code, 10 runs (235 atoms): 431 to 1,075 s each on 16 vCPUs (AMD EPYC, Intel Xeon)."]}